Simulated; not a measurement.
{"formula": "Ba2ZnTaO6", "space_group": "Fm-3m", "property": "relaxed structure and formation energy", "method": {"name": "r²SCAN", "program": "dft", "known_error": "On oxides and halides in our tests, it missed measured formation enthalpies by 0.07 eV per atom and volumes by 1% on average. Its competing phases and elements may have used any of our builds. Put on one zero, their energies agreed within 0.13 meV per atom in nine of ten, but about one magnetic run in fifty ended in another state."}, "notes": ["A learned potential took the relaxation's first steps, and DFT finished it. No distortion of lower symmetry was looked for, except any that an order of spins or orbitals brings, so the crystal may be unstable against one.", "The values with spin–orbit coupling rest on a further run, with no atom moved and the spins started along c. All the others leave it out.", "The hull is built from a list of measured and predicted phases of these elements, in the same method. Most of those were relaxed by a learned potential and then loosely by DFT, which in a few left the potential's cell as it was.", "In our tests the cohesive energies of 22 transition metals missed by 0.4 eV per atom on average, and a compound carries its elements' errors in proportion.", "The states at the Fermi level are averaged over about 0.1 eV.", "The formation energy is relative to bcc Ba, hcp Zn, bcc Ta and O₂ molecules.", "Our list of phases has no other structure of this formula, so none was compared.", "r²SCAN can give a metal moments that are too large, or that the real one lacks, and can choose the wrong order."], "caution": "Some of these results are doubtful; see the notes after them.", "structure": {"cell": {"a": 8.163}, "sites": [["Ba", "8c", 0.25, 0.25, 0.25], ["Zn", "4a", 0, 0, 0], ["Ta", "4b", 0.5, 0.5, 0.5], ["O", "24e", 0.2567, 0, 0]], "relaxed_in": "r²SCAN", "before_relaxation": {"source": "a calculated one from the Alexandria database", "space_group": "Fm-3m", "cell": {"a": 8.28}, "sites": [["Ba", "8c", 0.25, 0.25, 0.25], ["Zn", "4a", 0, 0, 0], ["Ta", "4b", 0.5, 0.5, 0.5], ["O", "24e", 0.2579, 0, 0]]}}, "values": {"formation_energy_eV_per_atom": -2.726, "energy_above_hull_meV_per_atom": 82, "cohesive_energy_eV_per_atom": 5.78, "band_gap_eV": 0.0, "states_at_fermi_level_per_eV_per_atom": 0.49, "unenhanced_sommerfeld_coefficient_mJ_per_K2_per_mol_of_atoms": 1.17, "density_g_per_cm3": 7.53, "volume_Å3_per_atom": 13.6, "magnetic_order": "ferromagnetic", "kind_of_order_is_decided_in_this_method": true, "net_moment_μB_per_formula_unit": 1.0, "formation_energy_with_spin_orbit_eV_per_atom": -2.726, "band_gap_with_spin_orbit_eV": 0.0, "dimensions_of_bonding": 3, "is_polar": false, "nearest_neighbours_Å": {"Ta–O": 1.99, "Zn–O": 2.1, "Ba–O": 2.89}, "neighbours": {"Ba": "12 O at 2.89 Å [BaO₁₂ cuboctahedron]", "Zn": "6 O at 2.10 Å [ZnO₆ octahedron]", "Ta": "6 O at 1.99 Å [TaO₆ octahedron]", "O": "1 Ta at 1.99 Å, 1 Zn at 2.10 Å (Ta–O–Zn 180°) and 4 Ba at 2.89 Å"}, "shortest_distances_of_other_pairs_Å": {"Ba–Zn": 3.53, "Ba–Ta": 3.53}, "lowest_mixture_of_other_formulas": [{"formula": "Ba3ZnTa2O9", "space_group": "P-3m1", "share_of_atoms": 0.75, "formation_energy_eV_per_atom": -3.108, "structure_is_from": "the Materials Project"}, {"formula": "BaO2", "space_group": "I4/mmm", "share_of_atoms": 0.15, "formation_energy_eV_per_atom": -2.087, "structure_is_from": "the Materials Project"}, {"formula": "ZnO", "space_group": "P6_3mc", "share_of_atoms": 0.1, "formation_energy_eV_per_atom": -1.636, "structure_is_from": "the Materials Project"}], "energy_above_that_mixture_meV_per_atom": 82}, "notes_on_the_results": {"notes": ["Through its 12 O, Ba shares faces with 6 Ba, 4 Zn and 4 Ta, and corners with 12 Ba. Through its 6 O, Zn shares faces with 8 Ba, and corners with 6 Ta. Through its 6 O, Ta shares faces with 8 Ba, and corners with 6 Zn.", "The crystal's carriers and moments are those of holes in its anions' p bands. A functional without exact exchange spreads such holes too far, and so can a hybrid on the same symmetric structure. A real crystal would probably trap them, on single anions or in bonds between two, and not be a magnetic metal.", "Its states at the Fermi level have no value with spin–orbit coupling, since the ground state and the further runs with it and without it don't all have the same net moment, which may or may not be the coupling's doing.", "The moments vanish in a run with spin–orbit coupling, so the magnetic order that is given may exist only without it."]}, "run_times": {"relaxation_and_ground_state": ["The learned potential PET-MAD, first guess at the structure, which DFT may not use (10 atoms): 13 s on 4 vCPUs (AMD EPYC).", "r²SCAN single point, 10 runs: from 5 s (10 atoms, 6×6×6 k-mesh, light settings) to 58 s (20 atoms, 108 k-points, spin-polarised, light settings) on 4 vCPUs (AMD EPYC), summing to 2.9 min.", "r²SCAN relaxation (10 atoms, 7×7×7 k-mesh, spin-polarised, 5 steps): 9 s on 16 vCPUs (AMD EPYC).", "r²SCAN single point with band energies (10 atoms, 9×9×9 k-mesh, bands at 72 k-points, spin-polarised): 11 s on 16 vCPUs (AMD EPYC).", "r²SCAN single point with band energies, 2 runs (10 atoms, 9×9×9 k-mesh, spin-polarised): 24 s (bands at 11 k-points) and 32 s (bands at 22 k-points) on 4 vCPUs (AMD EPYC).", "r²SCAN single point with density of states (10 atoms, 5×5×5 k-mesh, 10×10×10 k-mesh for the density of states, spin-polarised): 17 s on 4 vCPUs (AMD EPYC).", "r²SCAN+SOC single point with density of states, 2 runs (10 atoms, 5×5×5 k-mesh, 10×10×10 k-mesh for the density of states): 23 s each on 16 vCPUs (AMD EPYC).", "r²SCAN+SOC single point with density of states (10 atoms, 5×5×5 k-mesh, 10×10×10 k-mesh for the density of states): 2.4 min on 16 vCPUs (AMD EPYC).", "Together these used 74 vCPU-minutes."]}}